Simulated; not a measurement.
{"formula": "RbNa2NbBr8", "space_group": "P-1", "property": "electric field gradients and quadrupole couplings", "method": {"name": "r²SCAN+rVV10", "program": "dft", "known_error": "In our tests on 74 crystals, 83 quadrupole couplings of various elements lay typically 10% from the measured ones, and within 25% four times in five, though small ones can be far off."}, "notes": ["The gradients are for atoms at rest. Vzz is the tensor's principal value of largest size. A coupling is the size of eQVzz/h, for the isotope's tabulated quadrupole moment Q (Stone, IAEA, INDC(NDS)-0833, 2021). A site's number counts its element's sites in the structure's order."], "caution": "Some of these results are doubtful; see the notes after them.", "values": {"sites": {"Rb": {"Vzz_1e21_V_per_m2": -4.37, "asymmetry": 0.81, "isotope": "87Rb", "quadrupole_coupling_size_MHz": 14.1, "highest_NQR_line_MHz": 7.79}, "Na": {"Vzz_1e21_V_per_m2": 1.18, "asymmetry": 0.57, "isotope": "23Na", "quadrupole_coupling_size_MHz": 2.96, "highest_NQR_line_MHz": 1.56}, "Nb": {"Vzz_1e21_V_per_m2": -5.06, "asymmetry": 0.9, "isotope": "93Nb", "quadrupole_coupling_size_MHz": 39.1, "highest_NQR_line_MHz": 6.07}, "Br1": {"Vzz_1e21_V_per_m2": 21.4, "asymmetry": 0.18, "Vzz_axis": "towards a neighbouring Nb", "isotope": "79Br", "quadrupole_coupling_size_MHz": 159, "highest_NQR_line_MHz": 80.1}, "Br2": {"Vzz_1e21_V_per_m2": 17.5, "asymmetry": 0.3, "Vzz_axis": "towards a neighbouring Nb", "isotope": "79Br", "quadrupole_coupling_size_MHz": 130, "highest_NQR_line_MHz": 66.1}, "Br3": {"Vzz_1e21_V_per_m2": 12.4, "asymmetry": 0.36, "Vzz_axis": "towards a neighbouring Nb", "isotope": "79Br", "quadrupole_coupling_size_MHz": 92.5, "highest_NQR_line_MHz": 47.2}, "Br4": {"Vzz_1e21_V_per_m2": -2.33, "asymmetry": 0.71, "Vzz_axis": "at 32° to its shortest bond (to Na)", "isotope": "79Br", "quadrupole_coupling_size_MHz": 17.4, "highest_NQR_line_MHz": 9.39}}}, "structure": {"cell": {"a": 6.11, "b": 7.64, "c": 9.992, "alpha": 64.47, "beta": 78.36, "gamma": 83.18}, "sites": [["Rb", "1a", 0, 0, 0], ["Na", "2i", 0.4531, 0.4532, 0.1984], ["Nb", "1g", 0, 0.5, 0.5], ["Br", "2i", 0.099, 0.489, 0.7425], ["Br", "2i", 0.2491, 0.2032, 0.5187], ["Br", "2i", 0.3104, 0.7221, 0.3441], ["Br", "2i", 0.4756, 0.2042, 0.0659]], "relaxed_in": "r²SCAN+rVV10", "starting_structure": "a calculated one from the Alexandria database"}, "ground_state": {"method": "r²SCAN+rVV10", "program": "dft", "energy_above_hull_meV_per_atom": 110, "magnetic_order": "none"}, "notes_on_the_results": {"notes": ["By Löwdin's projections, Br1's p orbital along the axis of Vzz holds 1.67 electrons, and the two across it 1.86 each on average; Br2's p orbital along the axis of Vzz holds 1.67 electrons, and the two across it 1.82 each on average; Br3's p orbital along the axis of Vzz holds 1.67 electrons, and the two across it 1.79 each on average. These counts move charge from anions to cations, so they compare only between sites with like neighbours, and to about 0.03 electron. In our tests an imbalance of under 0.2 electron followed the gradient poorly.", "Where the asymmetry is near 1, Vzz's sign and axis say little.", "The remaining notes are on the crystal's structure and ground state.", "At its size, the gap in r²SCAN+rVV10 is typically 20 to 40% too narrow, by our tests, and can be under half the real one."]}, "run_times": {"this_property": ["r²SCAN+rVV10 single point with electric field gradients (12 atoms, 112 k-points): 8 s on 16 vCPUs (AMD EPYC).", "r²SCAN+rVV10 single point (12 atoms, 112 k-points): 10 s on 16 vCPUs (AMD EPYC).", "Together these used 4.8 vCPU-minutes."]}}